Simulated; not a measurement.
{"formula": "Cs3WCl7", "space_group": "P4/mbm", "property": "relaxed structure and formation energy", "method": {"name": "r²SCAN+U+rVV10 (U = 3 eV on W)", "program": "dft", "known_error": "On oxides and halides with a U in our tests, it missed measured formation enthalpies by 0.03 eV per atom and volumes by 2% on average. Its competing phases and elements may have used any of our builds. Put on one zero, their energies agreed within 0.13 meV per atom in nine of ten, but about one magnetic run in fifty ended in another state."}, "notes": ["A learned potential took the relaxation's first steps, and DFT finished it. No distortion of lower symmetry was looked for, except any that an order of spins or orbitals brings, so the crystal may be unstable against one.", "The values with spin–orbit coupling rest on a further run, with no atom moved and the spins started along c. All the others leave it out.", "The hull is built from a list of measured and predicted phases of these elements, in the same method. Most of those were relaxed by a learned potential and then loosely by DFT, which in a few left the potential's cell as it was.", "The energies of the metals with a U, and of O₂, F₂ and Cl₂, each have a shift that is fitted to measured formation enthalpies.", "A label such as Cs1 counts that element's sites, in the structure's order.", "The formation energy is relative to bcc Cs, W's fitted energy and Cl₂'s fitted energy.", "Our list of phases has no other structure of this formula, so none was compared.", "The formation energy isn't corrected for spin–orbit coupling.", "The magnetic orders were compared without spin–orbit coupling, which is strong on W, and can change which is lowest.", "r²SCAN+U+rVV10 can choose the wrong magnetic order, or give one to a crystal that really has none."], "caution": "Some of these results are doubtful; see the notes after them.", "values": {"formation_energy_eV_per_atom": -1.8, "energy_above_hull_meV_per_atom": 37, "band_gap_eV": 1.63, "gap_is_direct": true, "least_direct_gap_eV": 1.63, "density_g_per_cm3": 3.88, "volume_Å3_per_atom": 32.33, "magnetic_order": "antiferromagnetic", "kind_of_order_is_decided_in_this_method": false, "net_moment_μB_per_formula_unit": 0.0, "band_gap_with_spin_orbit_eV": 1.64, "dimensions_of_bonding": 3, "is_polar": false, "nearest_neighbours_Å": {"W–Cl": 2.38, "Cs–Cl": 3.42}, "neighbours": {"Cs1": "6 Cl (2 at 3.56 and 4 at 3.70 Å) [CsCl₆ octahedron; 8 more Cl at 4.34 Å]", "Cs2": "10 Cl (2 at 3.42, 6 at 3.56 and 2 at 3.67 Å)", "W": "6 Cl (4 at 2.38 and 2 at 2.42 Å) [WCl₆ octahedron]", "Cl1": "6 Cs (2 at 3.56 and 4 at 3.67 Å)", "Cl2": "1 W at 2.42 Å and 4 Cs (2 at 3.56 and 2 at 3.70 Å)", "Cl3": "1 W at 2.38 Å and 3 Cs (1 at 3.42 and 2 at 3.56 Å)"}, "lowest_mixture_of_other_formulas": [{"formula": "Cs2WCl6", "space_group": "Fm-3m", "share_of_atoms": 0.818, "formation_energy_eV_per_atom": -1.737, "structure_is_from": "the Materials Project"}, {"formula": "CsCl", "space_group": "Pm-3m", "share_of_atoms": 0.182, "formation_energy_eV_per_atom": -2.285, "structure_is_from": "the Materials Project"}], "energy_above_that_mixture_meV_per_atom": 37}, "structure": {"cell": {"a": 9.992, "c": 7.123}, "sites": [["Cs", "2a", 0, 0, 0], ["Cs", "4h", 0.1793, 0.6793, 0.5], ["W", "2d", 0, 0.5, 0], ["Cl", "2b", 0, 0, 0.5], ["Cl", "4g", 0.1716, 0.6716, 0], ["Cl", "8k", 0.3819, 0.8819, 0.2375]], "relaxed_in": "r²SCAN+U+rVV10 (U = 3 eV on W)", "before_relaxation": {"source": "a calculated one from the Alexandria database", "space_group": "P4/mbm", "cell": {"a": 10.313, "c": 7.321}, "sites": [["Cs", "2a", 0, 0, 0], ["Cs", "4h", 0.1806, 0.6806, 0.5], ["W", "2d", 0, 0.5, 0], ["Cl", "2b", 0, 0, 0.5], ["Cl", "4g", 0.1648, 0.6648, 0], ["Cl", "8k", 0.385, 0.885, 0.233]]}}, "notes_on_the_results": {"notes": ["The relaxed crystal is itself among the listed phases, one from Alexandria.", "The magnetic order is undecided, since the lowest states are too close to rank with confidence. The spins lie 7.1 Å or more apart and hardly couple, so they would be paramagnetic at all but the lowest temperatures.", "Occupations of the d shells' natural orbitals, out of 1 for each spin, with U = 3 eV on W: W, majority 0.99, 0.98, 0.41, 0.38, 0.25 and minority 0.36, 0.35, 0.19, 0.15, 0.14.", "The electrons with a U may settle in several states, and this is the lowest that a search found in this cell.", "The band gap is direct, at M. The conduction bands are as low at Γ, to within 0.01 eV.", "The gap in r²SCAN+U+rVV10 may be too narrow, but a U on Mo or W can also open a gap in a crystal that is really a metal."]}, "run_times": {"relaxation_and_ground_state": ["The learned potential PET-MAD, first guess at the structure, which DFT may not use (22 atoms): 14 s on 4 vCPUs (Intel Xeon).", "r²SCAN+U+rVV10 single point, 8 runs (22 atoms): from 11 s (8 k-points, light settings) to 73 s (8 k-points, spin-polarised, light settings) on 4 vCPUs, summing to 4.1 min.", "r²SCAN+U+rVV10 single point, 6 runs (spin-polarised): from 15 s (44 atoms, 4 k-points, light settings) to 58 s (22 atoms, 54 k-points) on 16 vCPUs, summing to 3.0 min.", "r²SCAN+U+rVV10 search for the lowest filling of the orbitals, 2 runs (22 atoms, 4 k-points, spin-polarised, light settings): 4.7 to 5.5 min each on 4 vCPUs (AMD EPYC).", "r²SCAN+U+rVV10 relaxation (22 atoms, 16 k-points, spin-polarised, 9 steps): 59 s on 16 vCPUs (AMD EPYC).", "r²SCAN+U+rVV10 single point with band energies, 3 runs (22 atoms, spin-polarised): from 27 s (54 k-points, bands at 42 k-points) to 50 s (8 k-points, bands at 11 k-points) on 16 vCPUs, summing to 1.8 min.", "r²SCAN+U+rVV10+SOC single point with band energies (22 atoms, 8 k-points, bands at 11 k-points): 32 s on 16 vCPUs (AMD EPYC).", "Together these used 2.6 vCPU-hours."]}}